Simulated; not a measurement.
{"formula": "BiGa2Al(BO3)4", "space_group": "C2", "property": "Bader charges", "method": {"name": "r²SCAN, with Bader's analysis of the density", "program": "our DFT code", "known_error": "In our tests on over 100 crystals, our DFT code's and VASP's mean charges of an element differed by 0.01 e in the median, and by about 0.3 e at most, in perchlorates, where our DFT code's match a calculation with all the electrons."}, "notes": ["Sites are numbered by element in the order of the structure's list, and are given only where an element's atoms differ by 0.05 e or more.", "A Bader charge is not an oxidation state: in a salt it's usually smaller, and in an alloy it also counts how the atoms share the space.", "Our own script averages the atoms' charges, and gives any maximum of the density on a bond between two like atoms of a non-metal or metalloid to those atoms.", "The values leave out spin–orbit coupling.", "The remaining notes are on the crystal's structure and ground state.", "With spin–orbit coupling a gap in r²SCAN is usually too narrow, so it needn't be nearer the real one than the gap without."], "structure": {"cell": {"a": 7.351, "b": 9.45, "c": 6.007, "beta": 113.42}, "sites": [["Bi", "2a", 0, -0.0005, 0], ["Ga", "4c", 0.2248, 0.2219, 0.5557], ["Al", "2a", 0, 0.554, 0], ["B", "2b", 0, 0.4998, 0.5], ["B", "2b", 0, 0.9442, 0.5], ["B", "4c", 0.222, 0.2776, 0.0556], ["O", "2b", 0, 0.0896, 0.5], ["O", "2b", 0, 0.3535, 0.5], ["O", "4c", 0.0672, 0.5717, 0.3461], ["O", "4c", 0.0919, 0.8763, 0.3731], ["O", "4c", 0.1719, 0.2013, 0.2169], ["O", "4c", 0.1975, 0.421, 0.0286], ["O", "4c", 0.1999, 0.7031, 0.0842]], "relaxed_in": "r²SCAN", "starting_structure": "a calculated one from the Materials Project"}, "values": {"mean_charges_e": {"Bi": 2.08, "Ga": 2.09, "Al": 2.61, "B": 2.43, "O": -1.55}, "charges_of_unlike_sites_e": {"O1": -1.51, "O2": -1.51, "O3": -1.59, "O4": -1.5, "O5": -1.5, "O6": -1.6, "O7": -1.59}, "mean_basin_volumes_Å3": {"Bi": 16.4, "Ga": 6.8, "Al": 3.3, "B": 1.4, "O": 12.7}}, "ground_state": {"method": "r²SCAN", "program": "our DFT code", "energy_above_hull_meV_per_atom": 8, "magnetic_order": "none"}, "notes_on_the_results": {"notes": ["The remaining notes are on the crystal's structure and ground state.", "Without spin–orbit coupling, a wide gap in r²SCAN of an oxide of Bi is typically within about 10% of the measured edge of absorption."]}, "run_times": {"this_property": ["Our DFT code, r²SCAN single point with Bader charges (20 atoms, 200 k-points): 16 s on 16 vCPUs (AMD EPYC)."]}}